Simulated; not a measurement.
{"formula": "Be2PN3", "space_group": "Cmc2_1", "property": "vacancy", "of": {"defect": "P vacancy", "charge": 0}, "method": {"name": "r²SCAN supercell, relaxed in a fixed cell", "program": "dft", "known_error": "In 25 pure metals the vacancy's energy was 0.3 eV from the measured one on average and up to 1.1 eV off, and five vacancies other than O's in compounds with a gap were 0.2 to 1.1 eV too low; no alloy or metallic compound was checked, and of magnetic compounds only two oxides, whose O vacancies were 0.3 and 0.9 eV too high."}, "notes": ["It is in a supercell of 96 atoms that repeats every 9.7 Å.", "In the compound the chemical potential of P is at most its element's, and wherever it is lower, the vacancy costs less by as much.", "Only the neutral defect was calculated, though in a crystal with a gap a charged one may cost less.", "The remaining notes are on the crystal's structure and ground state.", "The gap in r²SCAN is typically 20 to 30% too narrow, by our tests."], "values": {"formation_energy_with_its_atom_put_in_its_element_eV": 8.87, "the_same_with_no_atom_moved_eV": 13.2, "element_as": "black P (space group Cmce; measured enthalpies usually start from red P or else from white P, which lies higher)", "change_of_net_moment_muB": 1.0}, "structure": {"cell": {"a": 8.428, "b": 4.873, "c": 4.564}, "sites": [["Be", "8b", 0.1714, 0.1613, 0], ["P", "4a", 0, 0.3236, 0.484], ["N", "4a", 0, 0.3509, 0.8554], ["N", "8b", 0.16, 0.1733, 0.3794]], "relaxed_in": "r²SCAN", "starting_structure": "a calculated one, made by putting other elements into a structure from the Materials Project or the Crystallography Open Database and relaxing it with the learned potential PET-OMat"}, "ground_state": {"method": "r²SCAN", "program": "dft", "energy_above_hull_meV_per_atom": 0, "magnetic_order": "none"}, "notes_on_the_results": {"notes": ["Relaxing moves the nearest atoms: 4 N by between 1.10 Å inwards and 0.23 Å outwards. That counts only the distance from the site, and the whole move is up to 1.54 Å. The distances that shorten by 0.4 Å or more, to under 3.6 Å, are 1 N–N from 2.70 to 1.39 Å, 1 N–N from 2.70 to 1.54 Å, 1 Be–N from 2.83 to 2.30 Å, 1 Be–N from 3.28 to 2.38 Å, 1 Be–N from 3.98 to 2.62 Å, 1 N–P from 3.93 to 2.88 Å and 7 more, which may include new bonds.", "The crystal's gap in r²SCAN is 5.53 eV, and the vacancy leaves 3.0 electrons in it, about 0.7 eV above the valence band (from 0.4 to 1.0 eV in this cell), and 1.0 electrons in it, about 1.8 eV above the valence band, and 1.0 empty states in it, about 3.8 eV above the valence band, and 2.0 empty states in it, about 4.8 eV above the valence band. Further filled levels lie up to about 0.3 eV above the valence band.", "A learned potential (PET-OMat) gave DFT its first guess. It also pushed the atoms around this vacancy to look for other minima, and the lowest that it reached in that way led DFT to a higher form. Six further starting structures for DFT had a new bond or two between the vacancy's anions. One of those gave the lowest form. Also relaxed: the same site from a pushed guess, 0.06 eV higher (its largest move is N's 1.49 Å, its shortest new contact is N–N at 1.40 Å and its highest filled level lies about 2.0 eV above the valence band); the same site from a starting structure with bonded anions, 0.33 eV higher (its largest move is N's 0.81 Å, its shortest new contact is N–N at 1.17 Å and its highest filled level lies about 1.4 eV above the valence band); the same site from a starting structure with bonded anions, 1.39 eV higher (its largest move is N's 0.85 Å, its shortest new contact is N–N at 1.25 Å and its highest filled level lies about 1.0 eV above the valence band); the same site from the undistorted crystal, 3.29 eV higher."]}, "run_times": {"this_property": ["The learned potential PET-OMat, relaxations of a supercell with a vacancy (95 atoms, 1 defect position): 91 s on 16 vCPUs (Intel Xeon).", "r²SCAN relaxation in a fixed cell, 17 runs (2×2×2 k-mesh): from 23 s (95 atoms, 7 steps) to 76 s (95 atoms, spin-polarised, 7 steps) on 16 vCPUs (AMD EPYC), summing to 12 min.", "r²SCAN single point, 20 runs (95 atoms, spin-polarised): from 16 s (2×2×2 k-mesh) to 69 s (3×3×3 k-mesh) on 16 vCPUs (AMD EPYC), summing to 12 min.", "r²SCAN single point, 2 runs (12 atoms): 4 s (64 k-points) and 6 s (216 k-points) on 4 vCPUs (AMD EPYC).", "Together these used 6.8 vCPU-hours.", "Its runs, timed or not, include those on the perfect crystal, but not any shared ones behind its element's energy."]}}